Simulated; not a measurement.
{"material": "amorphous Hf₆₆Al₂₂Zr₁₂ oxide", "family": "amorphous high-κ oxides", "design": {"base": "Hf", "second": "Zr", "second_percent": 12, "third": "Al", "third_percent": 22, "fourth": null, "fourth_percent": 0, "nitrogen": 0}, "nominal_atomic_percent": {"Al": 7.61, "Hf": 22.84, "O": 65.4, "Zr": 4.15}, "method": "One cell of this glass, which learned potentials quenched from the melt and DFT then relaxed. One cell's values scatter about the glass's. Springs kept the hot anions from pairing. So fast a quench leaves more disorder than a real glass has, and the composition may really crystallise or unmix. VASP then calculated the cells in r²SCAN+rVV10 at one k-point, without spin. A cell counts as relaxed if no force is over 0.15 eV/Å. A learned potential proposes how the ions follow a strain or a field, and directions in which it slides are pinned. That can leave one cell's modulus a fifth too high. The moduli are Voigt's averages, an upper bound. Neighbours are counted within 1.32 times the cation's usual distance to its three nearest anions, and their means are over the cations. The mean bond length averages each kind of bond's median. The formation energy is from the elements' crystals and molecules, whose runs had their own cutoff and k-meshes, with no correction. The electrons' responses are plain r²SCAN's. The spectrum is of independent electrons on a finer mesh, with the empty bands raised by HSE06's shift. Tauc's line is fitted where α is 30,000 to 200,000 per cm, and no gap is given where it ends well below the cells' lowest transitions. The index is at 633 nm, from ε∞ in a finite field, with that spectrum's dispersion.", "check_against_measurements": {"summary": "Against measurements on dense films and bulk glasses of oxides and oxynitrides, this method's mean error, and its root-mean-square error in a change, were: density 1% low and 5% (45 cases); Young's modulus 18% low and 21% (29 cases); index 1% high and 3% (34 cases); dielectric constant κ 3% low and 37% (76 cases); Tauc gap 13% low and 23% (31 cases, and 1 with no value). Over amorphous materials of all sorts, they were 1% high and 2% for 50 bond lengths, and 1% high and 13% for 53 coordination numbers. No formation energy or thermal conductivity was compared.", "properties": {"density": {"bar": "met", "least_change_taken_as_resolved": "12%"}, "Young's modulus": {"bar": "missed, with an error in a change of 21% (23% among films), against a bar of 11% and 64% for predicting no change", "least_change_taken_as_resolved": "26%"}, "refractive index": {"bar": "missed, with an error in a change of 4.1% among films, against a bar of 3.5% and 19% for predicting no change", "least_change_taken_as_resolved": "7%"}, "dielectric constant κ": {"bar": "missed, with an error in a change of 37% (45% among films), against a bar of 15% and 90% for predicting no change", "least_change_taken_as_resolved": "57%"}, "Tauc gap": {"bar": "missed, with an error in a change of 23%, against a bar of 9% and 39% for predicting no change", "least_change_taken_as_resolved": "26%"}, "mean bond length": {"bar": "missed, with an error in a change of 2.7% among films, against a bar of 2% and 22% for predicting no change", "least_change_taken_as_resolved": "4%"}, "mean coordination number": {"bar": "missed, with an error in a change of 13% (15% among films), against a bar of 10% and 69% for predicting no change", "least_change_taken_as_resolved": "17%"}}}, "atoms_in_the_cell": {"Al": 8, "Hf": 23, "O": 66, "Zr": 4}, "density_g_per_cm3": 7.637, "youngs_modulus_gpa": 140.885, "mean_coordination": 5.829, "mean_bond_length_angstrom": 2.058, "formation_energy_ev_per_atom": -3.582, "bulk_modulus_gpa": 126.29, "shear_modulus_gpa": 53.606, "failures": [], "structure_from_the_learned_potential": {"cubic_cell_side_angstrom": 10.783, "positions_angstrom": {"Al": [[8.365, 5.654, 3.01], [0.757, 6.543, 8.989], [0.547, 1.668, 0.056], [1.475, 8.177, 4.873], [3.483, 5.234, 8.911], [0.923, 10.554, 5.562], [6.532, 8.668, 9.415], [10.647, 9.276, 10.257]], "Hf": [[6.4, 0.292, 1.287], [2.146, 1.246, 2.61], [8.223, 3.094, 0.165], [0.567, 2.657, 5.165], [0.624, 7.239, 1.599], [5.92, 5.28, 0.636], [2.052, 5.565, 5.92], [10.719, 4.054, 2.327], [4.115, 2.608, 0.045], [7.614, 3.0, 4.035], [4.078, 10.73, 5.363], [4.766, 0.104, 8.683], [7.474, 10.619, 5.737], [2.353, 2.175, 8.021], [9.974, 1.357, 8.125], [8.698, 6.841, 10.278], [9.225, 0.63, 2.596], [9.528, 5.04, 6.469], [6.764, 2.394, 7.693], [3.293, 9.06, 0.843], [9.346, 8.405, 7.367], [9.302, 8.304, 4.355], [3.667, 7.856, 7.908]], "O": [[7.251, 1.295, 2.999], [7.825, 4.224, 7.309], [2.158, 7.578, 6.524], [0.799, 0.827, 4.213], [0.564, 5.514, 7.565], [5.455, 3.839, 7.051], [10.549, 0.204, 9.851], [2.166, 2.156, 0.767], [4.03, 4.4, 1.108], [7.758, 6.21, 1.375], [5.237, 6.398, 2.246], [2.265, 3.395, 6.309], [8.579, 6.481, 8.044], [9.708, 8.248, 0.647], [10.007, 2.896, 6.667], [5.743, 3.539, 4.023], [2.397, 9.708, 4.987], [5.1, 5.365, 9.568], [2.059, 6.676, 4.184], [0.314, 4.687, 5.08], [10.055, 5.984, 2.654], [3.798, 5.816, 7.27], [8.377, 2.273, 9.005], [4.065, 9.657, 7.121], [9.768, 6.96, 5.788], [7.769, 7.276, 3.6], [3.036, 3.63, 9.214], [0.683, 2.345, 9.118], [7.904, 8.675, 5.972], [4.618, 1.186, 1.304], [9.011, 10.352, 4.303], [6.25, 3.291, 0.633], [0.298, 8.369, 3.339], [6.441, 0.324, 7.451], [5.813, 10.21, 4.72], [9.171, 10.554, 7.243], [1.445, 3.152, 3.299], [4.046, 1.439, 6.826], [7.814, 9.695, 2.017], [2.499, 6.642, 9.316], [3.132, 0.971, 9.427], [8.242, 1.196, 0.75], [6.194, 10.289, 10.067], [5.456, 2.043, 9.242], [8.286, 8.646, 9.179], [0.094, 8.22, 8.77], [2.706, 10.227, 2.246], [10.268, 3.122, 0.586], [8.376, 3.967, 2.193], [10.583, 6.085, 10.406], [3.945, 9.059, 9.607], [7.455, 1.937, 5.773], [5.22, 9.326, 1.649], [7.578, 5.003, 9.928], [6.507, 7.495, 10.712], [5.79, 7.625, 8.089], [2.784, 7.397, 1.756], [3.501, 4.814, 4.554], [0.068, 9.075, 5.819], [3.559, 1.574, 4.229], [1.444, 5.296, 1.708], [0.218, 0.797, 1.651], [8.365, 4.835, 4.656], [9.7, 2.426, 3.683], [1.333, 8.809, 0.304], [1.011, 0.978, 6.826]], "Zr": [[4.361, 3.219, 5.352], [3.272, 5.61, 2.64], [6.546, 5.563, 8.068], [6.684, 7.996, 1.997]]}}, "structure_relaxed_by_dft": {"cubic_cell_side_angstrom": 10.768, "positions_angstrom": {"Al": [[8.347, 5.65, 3.015], [0.756, 6.522, 8.985], [0.552, 1.681, 0.053], [1.467, 8.17, 4.858], [3.476, 5.225, 8.901], [0.92, 10.541, 5.549], [6.52, 8.655, 9.413], [10.632, 9.268, 10.245]], "Hf": [[6.377, 0.286, 1.308], [2.176, 1.251, 2.59], [8.22, 3.088, 0.155], [0.569, 2.645, 5.151], [0.629, 7.233, 1.605], [5.907, 5.28, 0.63], [2.032, 5.561, 5.903], [10.699, 4.063, 2.346], [4.123, 2.611, 0.034], [7.602, 2.994, 4.023], [4.071, 10.702, 5.352], [4.76, 0.099, 8.666], [7.473, 10.603, 5.721], [2.35, 2.171, 8.009], [9.964, 1.362, 8.109], [8.689, 6.83, 10.267], [9.223, 0.625, 2.576], [9.513, 5.026, 6.468], [6.759, 2.391, 7.678], [3.287, 9.041, 0.843], [9.338, 8.398, 7.354], [9.295, 8.284, 4.344], [3.655, 7.845, 7.892]], "O": [[7.241, 1.289, 2.998], [7.812, 4.214, 7.305], [2.141, 7.571, 6.508], [0.815, 0.827, 4.199], [0.565, 5.493, 7.558], [5.445, 3.836, 7.044], [10.543, 0.209, 9.829], [2.173, 2.157, 0.749], [4.019, 4.404, 1.091], [7.749, 6.21, 1.38], [5.223, 6.388, 2.256], [2.257, 3.395, 6.298], [8.569, 6.466, 8.027], [9.698, 8.238, 0.65], [9.994, 2.897, 6.661], [5.727, 3.537, 4.013], [2.392, 9.695, 4.977], [5.09, 5.357, 9.549], [2.028, 6.664, 4.162], [0.304, 4.671, 5.046], [10.034, 6.003, 2.668], [3.779, 5.809, 7.259], [8.365, 2.27, 8.991], [4.057, 9.641, 7.105], [9.777, 6.946, 5.78], [7.744, 7.257, 3.616], [3.049, 3.617, 9.195], [0.68, 2.356, 9.107], [7.904, 8.659, 5.956], [4.593, 1.194, 1.328], [9.002, 10.335, 4.289], [6.245, 3.285, 0.632], [0.309, 8.385, 3.33], [6.423, 0.321, 7.423], [5.809, 10.178, 4.71], [9.148, 10.541, 7.236], [1.459, 3.149, 3.288], [4.037, 1.434, 6.816], [7.804, 9.675, 2.021], [2.494, 6.631, 9.313], [3.13, 0.967, 9.414], [8.228, 1.194, 0.756], [6.183, 10.28, 10.057], [5.454, 2.037, 9.228], [8.271, 8.628, 9.17], [0.092, 8.196, 8.766], [2.703, 10.198, 2.259], [10.249, 3.116, 0.598], [8.363, 3.969, 2.191], [10.563, 6.067, 10.399], [3.944, 9.038, 9.588], [7.472, 1.933, 5.767], [5.208, 9.319, 1.65], [7.568, 4.995, 9.919], [6.491, 7.476, 10.703], [5.786, 7.622, 8.08], [2.78, 7.377, 1.748], [3.501, 4.823, 4.562], [0.056, 9.07, 5.812], [3.561, 1.573, 4.23], [1.43, 5.286, 1.707], [0.235, 0.796, 1.638], [8.356, 4.823, 4.655], [9.685, 2.415, 3.676], [1.333, 8.804, 0.302], [1.005, 0.982, 6.815]], "Zr": [[4.346, 3.212, 5.351], [3.27, 5.592, 2.64], [6.527, 5.567, 8.043], [6.665, 7.975, 2.016]]}}, "run_times": ["melt and quench on the learned potential PET-MAD-S 1.6 (with VASP's single points, to correct its pressure), 6 runs (99 to 101 atoms): 5,763 to 11,593 s each on 4 vCPUs (AMD EPYC, Intel Xeon).", "r²SCAN+rVV10 relaxation in VASP, 6 runs (99 to 101 atoms): 258 to 890 s each on 16 vCPUs (AMD EPYC, Intel Xeon).", "r²SCAN response to a field in VASP, 4 runs (99 to 101 atoms): 1,729 to 2,368 s each on 16 vCPUs (AMD EPYC).", "r²SCAN+rVV10 force constants in VASP, 4 runs (99 to 101 atoms): 467 to 917 s each on 16 vCPUs (AMD EPYC, Intel Xeon).", "r²SCAN+rVV10 elastic constants in VASP, 6 runs (99 to 101 atoms): 798 to 2,097 s each on 16 vCPUs (AMD EPYC, Intel Xeon).", "HSE06 levels in VASP, 4 runs (99 to 101 atoms): 241 to 358 s each on 16 vCPUs (AMD EPYC).", "r²SCAN optical spectrum in VASP, 4 runs (99 to 101 atoms): 545 to 982 s each on 16 vCPUs (AMD EPYC, Intel Xeon)."]}